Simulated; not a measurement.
{"formula": "PuCoSn", "space_group": "P-62m", "property": "relaxed structure and formation energy", "method": {"name": "r²SCAN", "program": "dft", "known_error": "On compounds of Pa to Cm in our tests, with or without rVV10, it missed over 50 measured formation enthalpies by 0.07 to 0.08 eV per atom and 147 volumes by 2.2% on average."}, "notes": ["A learned potential took the relaxation's first steps, and DFT finished it. No distortion of lower symmetry was looked for, except any that an order of spins or orbitals brings, so the crystal may be unstable against one.", "The values with spin–orbit coupling rest on a further run, with no atom moved and the spins started along c. All the others leave it out. With Pa to Cm we haven't tested the coupling's effect on the formation energy against measurement, and it can differ much between functionals and between programs.", "The hull is built from a list of measured and predicted phases of these elements, in the same method. Most of those were relaxed by a learned potential and then loosely by DFT, which in a few left the potential's cell as it was.", "In our tests the cohesive energies of 22 transition metals missed by 0.4 eV per atom on average, and a compound carries its elements' errors in proportion.", "In our tests the cohesive energies of Th to Cm missed by up to 1 eV per atom.", "The density takes Pu's mass number as 244.", "The states at the Fermi level are averaged over about 0.1 eV.", "A label such as Co1 counts that element's sites, in the structure's order.", "Our list of phases has no other structure of this formula, so none was compared.", "r²SCAN puts the magnetic metals Cr, Fe and Co too low in energy beside many of their compounds, so one that has been made can seem unstable, most of all where that element is among its competing phases. In our tests, the formation energies of CoSb, Co₂P, Zr₂Co, HfCo₂, FeGe, FeSi and Cr₃Si lay about 0.1 to 0.2 eV per atom above measured ones, but those of Pt's alloys with Cr or Fe (CrPt₃, FePt, FePt₃ and Fe₃Pt) lay about as far below. r²SCAN puts grey tin, the reference for Sn, about 0.1 eV per atom too far below white tin, the metal (against the real difference in Mehl et al., arXiv:2010.07168). So a metal's formation energy can be about 0.1 eV too high for each Sn atom, as our fit to measured intermetallics also finds, with a wide scatter. That changes its energy above the hull only where elemental Sn is a competing phase.", "A partly filled 5f shell has several states in r²SCAN, and a calculation can end in one that is up to 0.1 eV per atom above the lowest, with another gap and another ranking of the magnetic orders. In our tests, r²SCAN's volumes for metals with moments on plutonium ran from 6% too small to 10% too large.", "The moments on plutonium are the spins alone, without the orbital moment, which opposes the spin and is usually as large or larger. The real moments on plutonium, and their order, may be quite different, and in many such metals they vanish. With five 5f electrons plutonium's real moment is about 1 μB at most, and with six it is zero, so a larger spin here doesn't mean a larger real moment.", "Plutonium has no stable isotope, so this crystal is radioactive.", "DFT can miss strong correlation in the 5f bands of plutonium, so the real states at the Fermi level may be quite different.", "r²SCAN can give a metal moments that are too large, or that the real one lacks, and can choose the wrong order."], "caution": "Some of these results are doubtful; see the notes after them.", "values": {"formation_energy_eV_per_atom": -0.302, "energy_above_hull_meV_per_atom": 98, "cohesive_energy_eV_per_atom": 4.04, "band_gap_eV": 0.0, "states_at_fermi_level_per_eV_per_atom": 1.18, "unenhanced_sommerfeld_coefficient_mJ_per_K2_per_mol_of_atoms": 2.78, "density_g_per_cm3": 11.57, "volume_Å3_per_atom": 20.18, "magnetic_order": "ferrimagnetic", "kind_of_order_is_decided_in_this_method": true, "net_moment_μB_per_formula_unit": 4.46, "formation_energy_with_spin_orbit_eV_per_atom": -0.321, "band_gap_with_spin_orbit_eV": 0.0, "states_at_fermi_level_with_spin_orbit_per_eV_per_atom": 0.85, "dimensions_of_bonding": 3, "is_polar": false, "nearest_neighbours_Å": {"Co–Sn": 2.66, "Pu–Co": 2.94}, "neighbours": {"Pu": "5 Co (4 at 2.94 and 1 at 3.04 Å) and 6 Sn (2 at 3.15 and 4 at 3.29 Å)", "Co1": "6 Sn at 2.66 Å and 3 Pu at 3.04 Å", "Co2": "3 Sn at 2.82 Å and 6 Pu at 2.94 Å", "Sn": "4 Co (2 at 2.66 and 2 at 2.82 Å), 6 Pu (2 at 3.15 and 4 at 3.29 Å) and 2 Sn at 3.16 Å"}, "shortest_distances_of_other_pairs_Å": {"Pu–Pu": 3.84, "Co–Co": 3.88}, "lowest_mixture_of_other_formulas": [{"formula": "PuSn", "space_group": "P4/mmm", "share_of_atoms": 0.667, "formation_energy_eV_per_atom": -0.6, "structure_is_by_analogy": true}, {"formula": "Co", "share_of_atoms": 0.333}], "energy_above_that_mixture_meV_per_atom": 98, "lower_form_from_the_search_of_magnetic_orders": {"space_group": "Amm2", "cell": {"a": 3.889, "b": 12.679, "c": 7.379}, "sites": [["Pu", "2a", 0, 0, 0], ["Pu", "4d", 0, 0.2067, 0.3825], ["Co", "2a", 0, 0, 0.5827], ["Co", "4e", 0.5, 0.171, 0.0868], ["Sn", "2b", 0.5, 0, 0.3344], ["Sn", "4e", 0.5, 0.1232, 0.7093]]}}, "structure": {"cell": {"a": 7.353, "c": 3.878}, "sites": [["Pu", "3f", 0.414, 0, 0], ["Co", "1a", 0, 0, 0], ["Co", "2d", "1/3", "2/3", 0.5], ["Sn", "3g", 0.7517, 0, 0.5]], "relaxed_in": "r²SCAN", "before_relaxation": {"source": "a calculated one from the Open Quantum Materials Database", "space_group": "P-62m", "cell": {"a": 7.226, "c": 3.928}, "sites": [["Pu", "3f", 0.4135, 0, 0], ["Co", "1a", 0, 0, 0], ["Co", "2d", "1/3", "2/3", 0.5], ["Sn", "3g", 0.7484, 0, 0.5]]}}, "notes_on_the_results": {"notes": ["The search of magnetic orders also led to another form, with space group Amm2 and 20.22 Å³ per atom, which is 12 meV per atom lower, and which the energy above the hull doesn't count. That form is ferrimagnetic, with moments of up to 4.94 μB within atomic spheres.", "Neighbours in that form: Pu1 has 5 Co (4 at 2.98 and 1 at 3.08 Å) and 6 Sn (2 at 3.14 and 4 at 3.29 Å). Pu2 has 5 Co (2 at 2.91, 2 at 2.96 and 1 at 3.01 Å) and 6 Sn (2 at 3.17, 2 at 3.27 and 2 at 3.28 Å). Co1 has 6 Sn (4 at 2.66 and 2 at 2.67 Å) and 3 Pu (2 at 3.01 and 1 at 3.08 Å). Co2 has 3 Sn (1 at 2.76, 1 at 2.84 and 1 at 2.85 Å) and 6 Pu (2 at 2.91, 2 at 2.96 and 2 at 2.98 Å). Sn1 has 4 Co (2 at 2.67 and 2 at 2.84 Å), 6 Pu (2 at 3.14 and 4 at 3.28 Å) and 2 Sn at 3.18 Å. Sn2 has 4 Co (2 at 2.66, 1 at 2.76 and 1 at 2.85 Å), 2 Sn at 3.12 and 3.18 Å and 6 Pu (2 at 3.17, 2 at 3.27 and 2 at 3.29 Å). The shortest Pu–Pu distance is 3.82 Å and Co–Co 3.89 Å.", "The other values and the later notes are of the crystal, and not of that form.", "The formation energy is relative to distorted δ-Pu (not its usual form, antiferromagnetic in r²SCAN, unlike the real metal), ferromagnetic fcc Co (lower in r²SCAN than its usual form) and grey Sn.", "The relaxed crystal is itself among the listed phases, one built by analogy with a form of ThCoSn.", "Spin–orbit coupling's change in the states at the Fermi level is so large that it may come from a sharp peak in the density of states, and is then unreliable."]}, "run_times": {"relaxation_and_ground_state": ["The learned potential PET-OMat, first guess at the structure, which DFT may not use (9 atoms): 14 s on 4 vCPUs (AMD EPYC).", "r²SCAN single point, 10 runs (9 atoms, spin-polarised): from 86 s (96 k-points) to 13 min (637 k-points) on 4 vCPUs (Intel Xeon), summing to 44 min.", "r²SCAN single point, 6 runs (spin-polarised): from 24 s (18 atoms, 5×5×5 k-mesh, light settings) to 5.4 min (18 atoms, 180 k-points, light settings) on 16 vCPUs, summing to 14 min.", "r²SCAN relaxation, 5 runs (spin-polarised): from 3.3 min (9 atoms, 250 k-points, 5 steps) to 30 min (18 atoms, 5×5×5 k-mesh, 8 steps) on 16 vCPUs (Intel Xeon), summing to 59 min.", "r²SCAN single point with band energies (9 atoms, 637 k-points, bands at 128 k-points, spin-polarised): 61 s on 16 vCPUs (AMD EPYC).", "r²SCAN single point with density of states (9 atoms, 128 k-points, 1,024-point k-mesh for the density of states, spin-polarised): 37 s on 16 vCPUs (Intel Xeon).", "r²SCAN+SOC single point with density of states (9 atoms, 128 k-points, 1,024-point k-mesh for the density of states): 6.6 min on 16 vCPUs (Intel Xeon).", "Together these used 25 vCPU-hours."]}}